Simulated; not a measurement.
{"formula": "FeWO4", "space_group": "P2/c", "property": "a calculation that gave no result", "of": {"calculation": "the dielectric response"}, "method": {"name": "the dielectric response, for the crystal as relaxed in r²SCAN+U (U = 2.5 eV on Fe and 3 eV on W)", "program": "dft"}, "notes": ["Perturbation theory here doesn't take r²SCAN+U with spin. So this calculation moves atoms for the vibrations and the Born charges, and takes the electronic permittivity from HSE06, or failing that from PBEsol. It also repeats the whole in PBEsol, for comparison.", "The remaining notes are on the crystal's structure and ground state.", "In our tests on oxides, the gap in r²SCAN with a U missed measured ones by 0.5 eV on average, and was about as often too wide as too narrow.", "r²SCAN+U can choose the wrong magnetic order, or give one to a crystal that really has none."], "caution": "The crystal's structure or ground state is in some doubt; see the notes after the results.", "structure": {"cell": {"a": 4.763, "b": 5.686, "c": 4.995, "beta": 90.15}, "sites": [["Fe", "2e", 0, 0.1718, 0.25], ["W", "2f", 0.5, 0.6799, 0.25], ["O", "4g", 0.2456, 0.1247, 0.6069], ["O", "4g", 0.2888, 0.3911, 0.0652]], "relaxed_in": "r²SCAN+U (U = 2.5 eV on Fe and 3 eV on W)", "starting_structure": "a measured one from the Crystallography Open Database"}, "ground_state": {"method": "r²SCAN+U", "program": "dft", "energy_above_hull_meV_per_atom": 0, "magnetic_order": "antiferromagnetic"}, "notes_on_the_results": {"notes": ["With an atom moved, the magnetic atoms' orbitals changed their filling, so the response couldn't be followed.", "The remaining notes are on the crystal's structure and ground state.", "The lowest calculated mixture of competing phases rests on the fitted energy of Fe, with which that metal's compounds are usually off by 0.1 eV for each of its atoms, and seldom by over 0.3. Alloys and other metal-rich compounds of Fe are left out in r²SCAN+U, and one of them might lower the mixture."]}, "run_times": {"this_calculation": ["r²SCAN+U single point with Berry-phase polarisation, 8 runs (24 atoms, 90 k-points, spin-polarised): 60 s to 9.5 min each on 16 vCPUs (AMD EPYC), summing to 54 min.", "r²SCAN+U single point with Berry-phase polarisation, with its SCF unconverged (24 atoms, 90 k-points, spin-polarised): 7.0 min on 16 vCPUs (AMD EPYC).", "Together these used 16 vCPU-hours."]}}